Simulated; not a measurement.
{"reaction": "[Ru(H₂O)₆]²⁺ + C₃H₃N₂⁻ ⇌ [Ru(C₃H₄N₂)(OH)(H₂O)₄]⁺ + H₂O", "what": "Binding of C₃H₃N₂⁻, to give Ru(II) with 1 × pyrazole, at a net charge of +1", "ligand": {"name": "pyrazole", "as_a_neutral_molecule": "C₃H₄N₂", "SMILES_without_its_movable_protons,_and_with_its_donors_numbered": "c1cc[n-:1][n:2]1"}, "about": "An equilibrium in water at 25 °C and infinite dilution, of the sort that decides what wet etches, cleans and polishes dissolve and keep in solution. A complex here has one central atom, and is given in its lowest form found, with whatever number of bound waters that has. Ions and ligands are crossed to fill series, so many of these species would really precipitate, polymerise or react further, or form too slowly to be seen, and none of that is considered.", "series": ["Binding of C₃H₃N₂⁻, to give M(II) with 1 × pyrazole, at a net charge of +1", "Binding of L, with a charge of −1, to give Ru(II) with 1 × L, at a net charge of +1", "Binding of C₃H₃N₂⁻, to give Ru(II) with n × pyrazole, at a net charge of +2 − n"], "method": {"solvent": "There are two models of the water, both inside a continuum. The fuller one gives each solute 12 explicit outer waters, beyond any that are bound to its centre. The other has no outer waters. The continuum has no hydrogen bonds, and hydrates small or highly charged ions too weakly, so without outer waters a reaction that neutralises charge is often too favourable by many powers of ten.", "structures": "The learned potential OrbMol-v2, with a cheap continuum and corrections from DFT, searched the number of bound waters, the donors, the protons' places, the shape and the conformation. The lowest forms were then relaxed in B3LYP-D4 by PySCF, in C-PCM water with SMD's radii, with def2-SVP on H to F, def2-TZVP on heavier atoms (less the main groups' f functions), and diffuse functions on N, chalcogens and halogens. They were ranked by their free energy in ωB97M-V, the main method, less 8 kJ/mol for each bound water, which is our estimate of its gain from outer waters. The lowest was given outer waters, as were any close second and any likely form with one or two more bound waters, which may last only among outer ones. The lowest of those was then taken, by that method and the potential's vibrations, or by DFT's own where those were in doubt. It's used in every method. The model with no outer waters uses the form from which that cluster was begun, which needn't be its own lowest. Except under its clusters, a species is described below as it is with no outer waters.", "outer_waters": "The learned potential searched about 250 arrangements of the outer waters on that form, and B3LYP-D4 relaxed the whole of the likeliest cluster in which the solute keeps its protons and ligands. Its vibrations are from one-sided differences of DFT's forces, less the potential's estimate of their anharmonic error. A solute X has the chemical potential of X(H₂O)₁₂, less that of (H₂O)₁₂ at a twelfth of the liquid's concentration. One minimum so stands for the liquid's many arrangements. Bound waters may come off as it relaxes, which leaves more than 12 outer ones, and those further ones are subtracted at water's own chemical potential. The solute's conformation isn't searched again among the waters, so it may keep an inner hydrogen bond that they would really open. A free ligand, or an ion with only water's ligands, usually has the mean of two or three independent searches. Any CCSD(T) value with outer waters is ωB97M-V's, plus what CCSD(T) changes in the reaction without them, in which each proton is for this counted as H₃O⁺ less H₂O. There is none if a species has another form among the waters.", "free_energies": "All methods share the terms for nuclear motion: a rigid rotor with B3LYP-D4's unscaled harmonic vibrations, from differences of its forces, with Grimme's free-rotor entropy for modes under about 100 cm⁻¹. Small imaginary wavenumbers, which waters' nearly free turns often give, count as real. The terms include the spin's multiplicity and the symmetry number, which for a complex and its clusters is that of its donors on the nearest ideal polyhedron, halved if it's chiral and its ligand isn't. A linear complex has the whole molecule's, if that is larger. Other forms, conformers and orbital degeneracy aren't counted. Solutes are at 1 mol/L, and water is the pure liquid.", "energies": "Final energies are single points by PySCF, in the def2-TZVPD basis with density fitting, in SMD's continuum of water at 25 °C, with SMD18's radii for Br and I and at least 2 Å for each metal. Elements past Kr have def2's scalar-relativistic core potentials, and there is no other relativity, no spin–orbit coupling and no counterpoise correction. The second continuum is C-PCM, with 1.2 times the van der Waals radii (1.32 Å for H, and at least 2.4 Å for metals) and no surface tensions. The values in a vacuum are on the same structures. There most ions with two or more negative charges don't bind their last electrons, which only the basis holds in. CCSD(T) is a composite estimate of its basis limit in a vacuum, with ωB97M-V's solvation energy added: Hartree–Fock in quadruple zeta, MP2's correlation extrapolated from triple and quadruple zeta (both by PySCF), and Psi4's DLPNO-CCSD(T) less its local MP2 in triple zeta, with its normal cut-offs, but for a tight one on pairs and looser ones on triples. The bases are jun-cc-pV(n+d)Z for H, B to F and Al to Cl, cc-pwCVnZ for the d block, and aug-cc-pwCVnZ less its highest diffuse shell for the heavier p block, with core potentials from Cu on. The d block's outer cores and the heavier p block's d shells are correlated, and other cores are frozen. On 14 small reactions of ours, the local approximation was 0.014 eV (0.6% of their mean size) from canonical CCSD(T) on average, and at most 0.04 eV (3%), and bound every complex a little too weakly.", "water": "With outer waters, a water molecule's chemical potential is the step from (H₂O)₁₂ to (H₂O)₁₃, by the means of about 16 searches of each. Without them, it's that of one molecule in the continuum, at 55.34 mol/L.", "properties": "Charges, spins and Wiberg's bond orders are of ωB97M-V's orbitals in SMD, in intrinsic atomic orbitals that are built on the free atoms' Hartree–Fock orbitals. The frontier levels are that calculation's too, where the lowest empty one is often a diffuse state, and the dipole is about the centre of mass.", "tests": "Of 464 species that were searched again with twice the starts, 13 came out over 14 kJ/mol lower with outer waters, which is 2.5 powers of ten in a constant, and 13 as much higher. The largest fall was 25 kJ/mol. Of 925 searches of outer waters on ions that had several, 1 ended over 25 kJ/mol above their middle one, or the lower of two. Such a stray is left out, but wouldn't be noticed in a complex with a ligand, which nearly always has only one. In 189 reactions with no outer waters, ωB97M-V/def2-QZVPPD was 2.9 kJ/mol from the main method on average (4.2% of their free energies' mean size). In 189 reactions with no outer waters, ωB97M-V by Psi4 was 0.9 kJ/mol from the main method on average (1.3% of their free energies' mean size).", "runs": "The runs below include those on rival forms, whose warnings needn't apply to the forms that are used."}, "doubts": ["Some of these results are doubtful; see the notes after them."], "results": [{"model": "with 12 outer waters", "equation": "[Ru(H₂O)₆]²⁺ + C₃H₃N₂⁻ ⇌ [Ru(C₃H₄N₂)(OH)(H₂O)₄]⁺ + H₂O", "known_error": "Against 553 binding constants that were measured, or follow from measured constants, ωB97M-V's values with 12 outer waters were 2.5 powers of ten off on average (50% of their mean size), with a mean error of +1.8. The other methods' average misses were: PBE0-D3(BJ) 3.3, r²SCAN-D4 2.9, CCSD(T) 2.5 (on 131). Between like-charged cases that differ only in the ion or the ligand, the 2741 changes were off by 67% of their measured mean size, and 92% of the 1754 of a power of ten or more had the right sign. Within one oxidation state, the 2708 changes were off by 67% of their measured mean size, and 92% of the 1736 of a power of ten or more had the right sign. The check of ωB97M-V, whose marks were 2 powers of ten, 50% and 85%, was missed. For the 270 with a ligand that we class, like this one, as binding by one donor, the mean error was +0.3, with a standard deviation of 1.9. For the 137 with this case's charges, the mean error was +1.3, with a standard deviation of 2.0. Too few have this ion or this ligand to give an error for those.", "scatter": "Independent searches of one solute's outer waters scatter by about 6 kJ/mol, which here is a standard deviation of about 1.3 in the value.", "log₁₀ K of binding": {"ωB97M-V": 14.1, "PBE0-D3(BJ)": 15.9, "r²SCAN-D4": 17.4, "CCSD(T)": 14.5}, "agreement": "The 4 methods agree in sign, and span 3.3, or 23% of ωB97M-V's value. They share the structures and the model of the water, whose errors aren't in that spread."}, {"model": "with no outer waters", "equation": "[Ru(H₂O)₆]²⁺ + C₃H₃N₂⁻ ⇌ [Ru(C₃H₄N₂)(OH)(H₂O)₄]⁺ + H₂O", "known_error": "Against 553 binding constants that were measured, or follow from measured constants, ωB97M-V's values with no outer waters were 9.3 powers of ten off on average (185% of their mean size), with a mean error of +9.3. The other methods' average misses were: PBE0-D3(BJ) 10.0, r²SCAN-D4 10.1, LC-ωPBE-D3(BJ) 10.4, CCSD(T) 9.1 (on 188). Between like-charged cases that differ only in the ion or the ligand, the 2741 changes were off by 121% of their measured mean size, and 93% of the 1754 of a power of ten or more had the right sign. Within one oxidation state, the 2708 changes were off by 120% of their measured mean size, and 93% of the 1736 of a power of ten or more had the right sign. The check of ωB97M-V, whose marks were 2 powers of ten, 50% and 85%, was missed. For the 270 with a ligand that we class, like this one, as binding by one donor, the mean error was +6.9, with a standard deviation of 5.1. For the 137 with this case's charges, the mean error was +7.7, with a standard deviation of 4.2. Too few have this ion or this ligand to give an error for those.", "log₁₀ K of binding": {"ωB97M-V": 17.9, "PBE0-D3(BJ)": 21.2, "r²SCAN-D4": 22.6, "LC-ωPBE-D3(BJ)": 20.4, "CCSD(T)": 18.4}, "agreement": "The 5 methods agree in sign, and span 4.7, or 26% of ωB97M-V's value. They share the structures and the model of the water, whose errors aren't in that spread.", "in_another_continuum": {"ωB97M-V in C-PCM": 20.4}}], "free_energy's_parts_kJ_per_mol": {"ωB97M-V energy in a vacuum": -962.0, "ωB97M-V SMD solvation": 845.5, "B3LYP-D4 nuclear motion, with spin and symmetry": 14.1, "total with no outer waters": -102.4, "ωB97M-V change to the model with outer waters": 22.1, "total with 12 outer waters": -80.3}, "species": [{"species": "[Ru(H₂O)₆]²⁺", "spin": "singlet", "spins_tried": ["singlet"], "coordination_number": 6, "shape": "octahedral", "bonds_to_the_centre": [{"donor": "H₂O", "B3LYP-D4_lengths_Å": [2.135, 2.136, 2.136, 2.136, 2.136, 2.136], "ωB97M-V_bond_orders": [0.29, 0.29, 0.29, 0.29, 0.29, 0.29]}], "ωB97M-V_charges_e": {"Ru": 0.95, "H₂O, on average": 0.18}, "most_positive_proton": {"on": "O", "ωB97M-V_charge_e": 0.436, "B3LYP-D4_bond_length_Å": 0.972}, "ωB97M-V_levels_eV": {"highest filled": -8.436, "lowest empty": 0.302}, "ωB97M-V_dipole_D": 0.05, "ωB97M-V_SMD_solvation_energy_kJ_per_mol": -910.0, "CCSD_T1_diagnostic": 0.0131, "B3LYP-D4_zero_point_energy_kJ_per_mol": 397.6, "B3LYP-D4_symmetric_stretch_of_the_bonds_to_the_centre_cm⁻¹": 395, "symmetry_number": 24, "searched": {"relaxations by the learned potential": 264, "constitutions ranked by DFT": 4, "forms that DFT began to relax": 5}, "its_clusters_with_outer_waters": [{"hydrogen_bonds_given_to_the_outer_waters": 12, "hydrogen_bonds_taken_from_them": 4, "ωB97M-V_charge_on_them_e": 0.64, "B3LYP-D4_bonds_to_the_centre_Å": {"H₂O": [2.15, 2.151, 2.154, 2.156, 2.156, 2.159]}, "ωB97M-V_chemical_potential_less_that_with_no_outer_waters_kJ_per_mol": -32.8}, {"hydrogen_bonds_given_to_the_outer_waters": 12, "hydrogen_bonds_taken_from_them": 5, "ωB97M-V_charge_on_them_e": 0.59, "B3LYP-D4_bonds_to_the_centre_Å": {"H₂O": [2.145, 2.152, 2.152, 2.159, 2.161, 2.165]}, "ωB97M-V_chemical_potential_less_that_with_no_outer_waters_kJ_per_mol": -34.3}, {"hydrogen_bonds_given_to_the_outer_waters": 12, "hydrogen_bonds_taken_from_them": 5, "ωB97M-V_charge_on_them_e": 0.61, "B3LYP-D4_bonds_to_the_centre_Å": {"H₂O": [2.147, 2.152, 2.154, 2.155, 2.155, 2.16]}, "ωB97M-V_chemical_potential_less_that_with_no_outer_waters_kJ_per_mol": -34.3}]}, {"species": "C₃H₃N₂⁻", "spin": "singlet", "ωB97M-V_most_negative_donor's_charge_e": -0.42, "ωB97M-V_levels_eV": {"highest filled": -8.296, "lowest empty": 1.529}, "ωB97M-V_dipole_D": 5.04, "ωB97M-V_SMD_solvation_energy_kJ_per_mol": -266.8, "CCSD_T1_diagnostic": 0.0121, "B3LYP-D4_zero_point_energy_kJ_per_mol": 150.2, "symmetry_number": 2, "searched": {"relaxations by the learned potential": 132, "constitutions ranked by DFT": 1, "forms that DFT began to relax": 1}, "its_clusters_with_outer_waters": [{"hydrogen_bonds_given_to_the_outer_waters": 0, "hydrogen_bonds_taken_from_them": 4, "ωB97M-V_charge_on_them_e": -0.35, "ωB97M-V_chemical_potential_less_that_with_no_outer_waters_kJ_per_mol": -16.6}, {"hydrogen_bonds_given_to_the_outer_waters": 0, "hydrogen_bonds_taken_from_them": 4, "ωB97M-V_charge_on_them_e": -0.35, "ωB97M-V_chemical_potential_less_that_with_no_outer_waters_kJ_per_mol": -19.3}, {"hydrogen_bonds_given_to_the_outer_waters": 0, "hydrogen_bonds_taken_from_them": 4, "ωB97M-V_charge_on_them_e": -0.35, "ωB97M-V_chemical_potential_less_that_with_no_outer_waters_kJ_per_mol": -20.1}]}, {"species": "[Ru(C₃H₄N₂)(OH)(H₂O)₄]⁺", "spin": "singlet", "spins_tried": ["singlet"], "coordination_number": 6, "shape": "octahedral", "opposite_each_other": ["H₂O and H₂O", "H₂O and OH", "H₂O and ring N of C₃H₄N₂"], "bonds_to_the_centre": [{"donor": "ring N of C₃H₄N₂", "B3LYP-D4_lengths_Å": [2.024], "ωB97M-V_bond_orders": [0.47]}, {"donor": "OH", "B3LYP-D4_lengths_Å": [2.086], "ωB97M-V_bond_orders": [0.44]}, {"donor": "H₂O", "B3LYP-D4_lengths_Å": [2.147, 2.148, 2.19, 2.203], "ωB97M-V_bond_orders": [0.28, 0.28, 0.23, 0.23]}], "ωB97M-V_charges_e": {"Ru": 0.87, "C₃H₄N₂": 0.17, "H₂O, on average": 0.15, "OH": -0.65}, "the_ligands'_movable_protons_are_on": {"ring N": 1}, "most_positive_proton": {"on": "O", "ωB97M-V_charge_e": 0.432, "B3LYP-D4_bond_length_Å": 0.972}, "ωB97M-V_levels_eV": {"highest filled": -7.518, "lowest empty": 0.509}, "ωB97M-V_dipole_D": 6.02, "ωB97M-V_SMD_solvation_energy_kJ_per_mol": -300.5, "CCSD_T1_diagnostic": 0.0152, "B3LYP-D4_zero_point_energy_kJ_per_mol": 489.1, "symmetry_number": 1, "searched": {"relaxations by the learned potential": 528, "constitutions ranked by DFT": 23, "forms that DFT began to relax": 9}, "B3LYP-D4_harmonic_wavenumbers_cm⁻¹": "47 62 75 93 101 107 123 128 155 159 162 175 184 208 212 237 270 280 340 349 369 379 452 496 549 553 566 616 626 637 661 684 694 758 780 805 869 912 922 945 1035 1063 1129 1192 1278 1384 1447 1504 1547 1585 1593 1596 1598 3256 3265 3277 3321 3721 3729 3739 3745 3792 3796 3800 3811 3816", "B3LYP-D4_atoms_Å": "Ru 0.000 0.000 0.000; C -1.773 -0.777 -3.646; C -2.377 0.468 -3.512; C -1.913 0.970 -2.278; N -1.085 0.084 -1.707; N -1.012 -0.966 -2.546; H -1.829 -1.531 -4.428; H -3.059 0.949 -4.209; H -2.134 1.913 -1.782; O -1.659 -0.911 1.013; O 1.161 -0.194 1.847; O 1.662 0.922 -1.001; O 0.741 -1.818 -0.705; O -0.704 1.952 0.741; H -1.391 -1.430 1.789; H 2.213 0.237 -1.418; H 0.590 -2.514 -0.050; H -0.781 2.626 0.048; H 1.544 0.637 2.170; H -0.393 -1.729 -2.229; H -2.150 -1.534 0.452; H 2.263 1.391 -0.398; H 1.916 -0.798 1.748; H -1.589 1.904 1.137", "its_clusters_with_outer_waters": [{"hydrogen_bonds_given_to_the_outer_waters": 10, "hydrogen_bonds_taken_from_them": 6, "ωB97M-V_charge_on_them_e": 0.13, "B3LYP-D4_bonds_to_the_centre_Å": {"ring N of C₃H₄N₂": [2.019], "OH": [2.116], "H₂O": [2.149, 2.159, 2.172, 2.212]}, "ωB97M-V_chemical_potential_less_that_with_no_outer_waters_kJ_per_mol": -39.4}], "the_first_cluster's_B3LYP-D4_atoms_Å": "Ru 0.000 0.000 0.000; C -0.794 0.411 -4.075; C -1.970 0.998 -3.630; C -1.894 0.948 -2.223; N -0.746 0.371 -1.840; N -0.094 0.046 -2.976; H -0.405 0.224 -5.073; H -2.774 1.408 -4.235; H -2.600 1.302 -1.477; O -1.935 -0.759 0.543; O 0.816 -0.372 2.022; O 1.908 0.792 -0.628; O 0.591 -1.942 -0.596; O -0.385 2.005 0.741; H -2.059 -1.070 1.484; H 2.440 0.100 -1.092; H -0.167 -2.434 -0.947; H -0.561 2.704 0.062; H 1.559 0.260 2.148; H 0.822 -0.410 -2.929; H -2.102 -1.586 0.024; H 2.402 1.133 0.151; H 1.174 -1.295 2.064; H -1.096 2.087 1.431; O -2.115 -3.246 -0.534; H -2.968 -3.635 -0.778; H -1.861 -3.676 0.317; O -0.905 0.133 4.081; H -0.200 -0.033 3.406; H -0.451 0.241 4.929; O 1.265 -2.977 1.613; H 1.043 -2.640 0.658; H 2.100 -3.464 1.559; O -1.184 -4.060 1.958; H -0.228 -3.797 1.901; H -1.197 -4.960 2.317; O 1.537 2.900 -2.406; H 1.692 2.134 -1.806; H 1.313 2.504 -3.262; O 2.470 -1.288 -2.190; H 3.162 -1.945 -2.349; H 1.766 -1.721 -1.591; O -2.469 -1.806 2.942; H -1.912 -1.272 3.550; H -1.993 -2.652 2.786; O -4.033 1.009 0.848; H -3.348 0.343 0.604; H -4.788 0.489 1.159; O -0.676 3.910 -1.174; H 0.121 3.623 -1.688; H -0.456 4.790 -0.835; O 2.278 1.902 1.797; H 2.780 2.571 2.318; H 1.398 2.280 1.594; O 3.697 3.759 3.256; H 4.577 3.932 2.884; H 3.871 3.469 4.165; O -2.264 2.136 2.670; H -2.996 1.714 2.164; H -1.895 1.437 3.253"}], "notes_on_the_results": {"doubts": ["[Ru(H₂O)₆]²⁺: In a cluster with outer waters: It has an imaginary wavenumber of 140i cm⁻¹, which was counted as real, so it may not be a minimum."]}, "run_times": ["a search by a learned potential (OrbMol-v2, with a cheap continuum), with single points by B3LYP-D4 in C-PCM water in PySCF, 4 runs (3 to 24 atoms): 18 to 541 s each on 8 vCPUs (AMD EPYC).", "relaxation of the likeliest forms by B3LYP-D4 in C-PCM water, in PySCF, 2 runs (19 to 24 atoms): 277 to 929 s each on 8 vCPUs (AMD EPYC).", "a search by a learned potential (OrbMol-v2, with a cheap continuum), with single points and forces by B3LYP-D4 in C-PCM water in PySCF, 3 runs (19 to 24 atoms): 185 to 576 s each on 8 vCPUs (AMD EPYC).", "relaxation of the likeliest forms by B3LYP-D4 in C-PCM water, in PySCF, 2 runs (3 to 8 atoms): 17 to 24 s each on 4 vCPUs (AMD EPYC).", "vibrations by B3LYP-D4 in C-PCM water, in PySCF, 2 runs (3 to 8 atoms): 5 to 60 s each on 4 vCPUs (AMD EPYC).", "def2-TZVPD single points in PySCF, in four functionals in SMD water, and in ωB97M-V also in C-PCM and a vacuum, 9 runs (3 to 24 atoms): 11 to 1,188 s each on 4 vCPUs (AMD EPYC, Intel Xeon).", "vibrations by B3LYP-D4 in C-PCM water, in PySCF, 2 runs (19 to 24 atoms): 309 to 704 s each on 16 vCPUs (AMD EPYC, Intel Xeon).", "a search of outer waters by a learned potential (OrbMol-v2, with a cheap continuum), 7 runs (44 to 60 atoms): 581 to 1,348 s each on 32 vCPUs (AMD EPYC, Intel Xeon).", "relaxation with outer waters by B3LYP-D4 in C-PCM water, in PySCF, 7 runs (44 to 60 atoms): 412 to 841 s each on 16 vCPUs (AMD EPYC, Intel Xeon).", "vibrations with outer waters by B3LYP-D4 in C-PCM water, in PySCF, 12 runs (44 to 60 atoms): 1,230 to 3,581 s each on 32 vCPUs (AMD EPYC, Intel Xeon).", "def2-TZVPD single points in PySCF, in three functionals in SMD water, 6 runs (44 to 55 atoms): 518 to 1,195 s each on 16 vCPUs (AMD EPYC, Intel Xeon).", "def2-TZVPD single points in PySCF, in three functionals in SMD water (60 atoms): 971 s on 32 vCPUs (AMD EPYC)."]}